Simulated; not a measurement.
{"title": "N₂H₄(g) → N₂H₃* + H*, at two top atoms that face each other across a trough (bare In and bare N) on InN(10-10)", "sort": "dissociative adsorption", "process": "epitaxy on InN from the vapour, or its doping, pretreatment or contamination", "equation": "N₂H₄(g) → N₂H₃* + H*", "surface": "InN(10-10): the unreconstructed m-plane. It is clean. The site is two top atoms that face each other across a trough (In and N), which are bare. In the equation, * marks a group on the surface.", "molecules": ["hydrazine"], "series": [{"series": "dissociative adsorption, as the crystal changes (reaction: N₂H₄(g) → N₂H₃* + H*; face: (10-10); cover of the other sites: none; site: two top atoms that face each other across a trough)", "what_changes": "the crystal", "here": "InN, at two top atoms that face each other across a trough (bare In and bare N)"}, {"series": "dissociative adsorption, as the reaction changes (crystal: InN; face: (10-10); cover of the other sites: none; at two top atoms that face each other across a trough (bare In and bare N))", "what_changes": "the reaction", "here": "N₂H₄(g) → N₂H₃* + H*"}, {"series": "dissociative adsorption, as the site changes (reaction: N₂H₄(g) → N₂H₃* + H*; crystal: InN; face: (10-10); cover of the other sites: none)", "what_changes": "the site", "here": "at two top atoms that face each other across a trough (bare In and bare N)"}], "method": {"slab": "The slab has 6 atomic layers, and was built at the bulk's r²SCAN+rVV10 lattice constants. Its lowest two layers are held, as is the underside's ending of H. The top's reconstruction and cover were chosen, and weren't tested against others. For this record DFT relaxed all but the 48 held atoms of the slab's 112 (In₄₈N₄₈H₁₆), in a periodic cell of 14.15 by 11.41 Å at 90° (1.61 nm²) that is 25 Å high.", "dft": "Plane-wave PAW DFT in our DFT code, with a cutoff of 510 eV (around which the plane waves fade out), a 2×2 mesh of k-points shifted from Γ by 0.5 and 0.5 of a step, Gaussian smearing of 0.02 eV and a dipole correction. Each gas is one molecule in a box, at the same cutoff. Structures were converged on r²SCAN+rVV10's own forces, to 0.03 eV/Å unless a doubt says otherwise, by our optimiser, in which a learned potential only chooses the next point. Each energy is then a single point with a search for lower electronic states, magnetic ones included. The values in HSE06-D3(BJ), rev-vdW-DF2 and RPBE are such single points on r²SCAN+rVV10's structures, and not those methods' own minima or saddles. RPBE has no dispersion term, so can put a state that dispersion binds, as it does a large adsorbed molecule, far too high.", "search": "Paths were searched with the potential PET-MAD (PET-MAD-S 1.6, learned from r²SCAN without spin), with D3(BJ) added. From 2 choices of reacting atoms it relaxed 98 poses with the bonds half made, tried to climb from 16 of them to saddles, and drove the bonds from 10 other starts, and found 21 paths, repeats included. The choices were of these sorts: N₂H₃ goes to the In atom and H to the N atom; N₂H₃ goes to the N atom and H to the In atom. 2 of the lowest paths were then tried in DFT. The record gives one that runs downhill from the gas if there is one, and otherwise the lowest, preferring those without side reactions. Each saddle has a negative curvature in DFT, and was followed down on both sides. A lower path, or another reaction altogether, may exist. Any barrier between the gas and the path's start wasn't searched for in DFT.", "zero_point_terms": "They are harmonic, from the vibrations of 14 atoms at and around the reacting bonds, with all the others held. Each is for r²SCAN+rVV10's own states, and needn't suit a method whose value is between others.", "warnings": "The optimiser's points go through the program's interface for dynamics, which can warn of a trajectory's energy whenever the search jumps to an unrelated structure. A real change of electronic state at a given structure shows against its single point, and is then listed as a doubt."}, "known_errors": ["This sort of step missed our check against measurements. Against 3 measured activation energies of hydrides' and HCl's sticking on Si(001) and Ge(001), with zero-point terms added and the lowest of our mechanisms for each, r²SCAN+rVV10 was off by 0.33 eV on average (98% of their mean size), and too low in each. On the same structures the error was 0.26 eV (77%) in HSE06-D3(BJ), 0.21 eV (62%) in rev-vdW-DF2, 0.19 eV (57%) in RPBE. An apparent activation energy of sticking is only a rough measure of the saddle's energy from the gas.", "In 94 random steps of this kind, a second search with two to four times the tries found a path more than 0.1 eV lower, or one with no barrier, in 6, where barriers averaged 1.0 eV. Six slower ones hadn't ended, and neither search can find a mechanism that wasn't among its routes.", "On our structures, mostly of non-metals, VASP's single points repeated 133 of r²SCAN+rVV10's barriers to 0.008 eV on average (1% of their mean size), and 159 reaction energies to 0.012 eV (1%). A finer k-mesh moved such values by under 0.01 eV on average (under 1%), and by 0.17 eV at most.", "Energies are electronic ones, extrapolated to no smearing, with no zero-point, thermal or entropy terms and no spin–orbit coupling. They hold for this slab and coverage, and the slab's size wasn't varied for this case."], "reacting_bonds": {"site_and_mechanism": "N₂H₃ goes to the In atom and H to the N atom", "bonds_to_form": ["N114–In2", "H115–N14"], "bonds_to_break": ["N114–H115"]}, "outcome": "One saddle was found on the path.", "values": [{"quantity": "barrier", "definition": "The energy of the saddle less that of the path's start.", "eV": {"r²SCAN+rVV10": 0.13, "HSE06-D3(BJ)": 0.16, "rev-vdW-DF2": 0.12, "RPBE": 0.14}, "agreement": "The slab's 3 methods with dispersion span 0.04 eV, or 31% of r²SCAN+rVV10's value.", "zero_point_term_to_add_eV": {"r²SCAN+rVV10": -0.13}}, {"quantity": "saddle's energy from the gas", "definition": "The energy of the saddle less that of the reactants apart. It's negative where the saddle lies below the gas's level.", "eV": {"r²SCAN+rVV10": -1.79, "HSE06-D3(BJ)": -1.65, "rev-vdW-DF2": -1.62, "RPBE": -0.89}, "agreement": "The slab's 3 methods with dispersion agree on the sign, and span 0.17 eV, or 9% of r²SCAN+rVV10's value. RPBE, without dispersion, has the same sign as r²SCAN+rVV10.", "zero_point_term_to_add_eV": {"r²SCAN+rVV10": -0.07}}, {"quantity": "reverse barrier", "definition": "The energy of the saddle less that of the path's end.", "eV": {"r²SCAN+rVV10": 0.66, "HSE06-D3(BJ)": 0.74, "rev-vdW-DF2": 0.57, "RPBE": 0.66}, "agreement": "The slab's 3 methods with dispersion span 0.17 eV, or 26% of r²SCAN+rVV10's value.", "zero_point_term_to_add_eV": {"r²SCAN+rVV10": -0.1}}, {"quantity": "adsorption energy", "definition": "The energy of the path's start less that of the reactants apart. It's negative where the gas binds, before it reacts. Only places near the reacting sites were searched.", "eV": {"r²SCAN+rVV10": -1.92, "HSE06-D3(BJ)": -1.81, "rev-vdW-DF2": -1.74, "RPBE": -1.03}, "agreement": "The slab's 3 methods with dispersion agree on the sign, and span 0.18 eV, or 9% of r²SCAN+rVV10's value. RPBE, without dispersion, has the same sign as r²SCAN+rVV10.", "zero_point_term_to_add_eV": {"r²SCAN+rVV10": 0.06}}, {"quantity": "reaction energy", "definition": "The energy of the path's end less that of the reactants apart. It's negative where the step releases energy. The product is the minimum in which this path ends, and may not be the lowest.", "eV": {"r²SCAN+rVV10": -2.45, "HSE06-D3(BJ)": -2.39, "rev-vdW-DF2": -2.19, "RPBE": -1.55}, "agreement": "The slab's 3 methods with dispersion agree on the sign, and span 0.26 eV, or 11% of r²SCAN+rVV10's value. RPBE, without dispersion, has the same sign as r²SCAN+rVV10.", "zero_point_term_to_add_eV": {"r²SCAN+rVV10": 0.04}}], "rate_constants": {"about": "log₁₀ of rates in s⁻¹ over one saddle at one site, by harmonic transition-state theory. Each takes its method's energies, and r²SCAN+rVV10's quantum vibrations of the atoms that the zero-point terms cover, with those under 50 cm⁻¹ raised to that. The spread is that of the methods with dispersion. It isn't the whole error, since tunnelling, other paths, anharmonic motion and the other atoms' entropy are left out. None is given where a barrier is too low for the theory, or from a molecule that the method binds by under 3kT. They haven't been checked against measurements, and aren't rates of growth or etching.", "tables": [{"of": "Backwards from the path's end over the saddle.", "rates": [{"celsius": 400, "log10_per_second": {"r²SCAN+rVV10": 8.1, "HSE06-D3(BJ)": 7.6, "rev-vdW-DF2": 8.9, "RPBE": 8.2}, "spread_in_decades": 1.3}, {"celsius": 550, "log10_per_second": {"r²SCAN+rVV10": 8.9, "HSE06-D3(BJ)": 8.4, "rev-vdW-DF2": 9.5, "RPBE": 8.9}, "spread_in_decades": 1.1}, {"celsius": 700, "log10_per_second": {"r²SCAN+rVV10": 9.4, "HSE06-D3(BJ)": 9.1, "rev-vdW-DF2": 9.9, "RPBE": 9.5}, "spread_in_decades": 0.8}]}]}, "states": {"about": "All of these are r²SCAN+rVV10's, unless a key names another method. An atom's number is its place in the cell, and a bonded neighbour is any atom within about 1.3 times the sum of the covalent radii, which at a saddle can be a mere contact. Energies count from the surface before the step, with any arriving gas far away. An imaginary wavenumber is from DFT's curvature along a direction that the optimiser's model gave, so its size is a lower limit. Stiff vibrations are the harmonic ones above 1300 cm⁻¹, of the atoms around the reacting bonds alone. A slab's gap and edges are those of the whole thin slab at its k-points, surface states and underside included, so they aren't the material's own. Those points omit Γ, so they can overstate even the slab's gap, and serve only to compare states. Where a molecule has no bound empty level, its LUMO is a state of its box. The dipole is the whole cell's, and is positive where its positive end is on top.", "in_order": [{"state": "the surface before the step", "is": "a minimum", "bonded_neighbours_Å": {"In2": "N6 2.04, N23 2.12, N22 2.12", "N14": "In10 2.04, In18 2.11, In19 2.11"}, "bader_charges_e": {"In2": 1.42, "N14": -1.45}, "gap_eV": {"r²SCAN+rVV10": 1.18, "HSE06-D3(BJ)": 1.8}, "band_edges_from_the_vacuum_eV": {"r²SCAN+rVV10": {"highest_filled": -5.43, "lowest_empty": -4.24}, "HSE06-D3(BJ)": {"highest_filled": -5.75, "lowest_empty": -3.95}}, "dipole_e_Å": 0.51}, {"state": "the arriving gas", "is": "a molecule of N₂H₄", "lengths_Å": {"N114–H115": 1.01}, "stiff_vibrations_per_cm": [1306, 1338, 1673, 1688, 3439, 3452, 3548, 3554], "bonded_neighbours_Å": {"N114": "H115 1.01, H116 1.02, N113 1.43", "H115": "N114 1.01"}, "bader_charges_e": {"N114": -0.69, "H115": 0.35}, "homo_lumo_gap_eV": {"r²SCAN+rVV10": 5.76, "HSE06-D3(BJ)": 6.3}}, {"state": "the path's start", "is": "a minimum", "energy_eV": -1.92, "lengths_Å": {"N114–In2": 2.43, "H115–N14": 1.91, "N114–H115": 1.05}, "stiff_vibrations_per_cm": [1446, 1655, 1666, 2792, 2835, 3495, 3520], "bonded_neighbours_Å": {"In2": "N6 2.06, N23 2.14, N22 2.16, N114 2.43", "N14": "In10 2.06, In18 2.14, In19 2.15", "N114": "H116 1.01, H115 1.05, N113 1.47, In2 2.43", "H115": "N114 1.05"}, "bader_charges_e": {"In2": 1.51, "N14": -1.48, "N114": -0.8, "H115": 0.47, "sum over the atoms from the gas": 0.1}, "gap_eV": {"r²SCAN+rVV10": 1.12, "HSE06-D3(BJ)": 1.74}, "dipole_e_Å": 1.19, "other_bonds_since_the_reactants": "In3–N113 formed"}, {"state": "the saddle", "is": "a saddle", "energy_eV": -1.79, "lengths_Å": {"N114–In2": 2.29, "H115–N14": 1.37, "N114–H115": 1.27}, "angles_deg": {"H115–N114–In2": 99, "N114–H115–N14": 164}, "imaginary_wavenumber_per_cm": 1141, "stiff_vibrations_per_cm": [1374, 1471, 1579, 1647, 3070, 3474, 3513], "bonded_neighbours_Å": {"In2": "N6 2.07, N23 2.16, N22 2.17, N114 2.29", "N14": "In10 2.08, In18 2.17, In19 2.18", "N114": "H116 1.02, H115 1.27, N113 1.48, In2 2.29", "H115": "N114 1.27"}, "bader_charges_e": {"In2": 1.53, "N14": -1.48, "N114": -0.82, "H115": 0.49, "sum over the atoms from the gas": 0.05}, "gap_eV": {"r²SCAN+rVV10": 1.07, "HSE06-D3(BJ)": 1.7}, "dipole_e_Å": 1.09, "other_bonds_since_the_reactants": "In3–N113 formed"}, {"state": "the path's end", "is": "a minimum", "energy_eV": -2.45, "lengths_Å": {"N114–In2": 2.18, "H115–N14": 1.02, "N114–H115": 2.49}, "stiff_vibrations_per_cm": [1418, 1619, 3332, 3400, 3467, 3494], "bonded_neighbours_Å": {"In2": "N6 2.10, N23 2.18, N114 2.18, N22 2.21", "N14": "H115 1.02, In10 2.11, In18 2.18, In19 2.20", "N114": "H116 1.02, N113 1.47, In2 2.18", "H115": "N14 1.02"}, "bader_charges_e": {"In2": 1.55, "N14": -1.42, "N114": -0.84, "H115": 0.39, "sum over the atoms from the gas": -0.12}, "gap_eV": {"r²SCAN+rVV10": 1.0, "HSE06-D3(BJ)": 1.61}, "dipole_e_Å": 1.03, "other_bonds_since_the_reactants": "In3–N113 formed"}]}, "structures": {"about": "Positions in Å of the reacting groups and the atoms that hold them, with the vacuum along +z. The slab is periodic in its plane, so two bonded atoms may be printed a cell apart. The minima and saddles are r²SCAN+rVV10's.", "the path's start": "In2 5.39 2.93 14.68; In3 8.76 2.93 14.68; N6 5.33 4.99 14.86; In10 5.32 -2.68 14.55; N14 5.36 -0.64 14.86; In18 3.54 -0.02 13.90; In19 7.08 -0.03 13.71; N22 3.57 2.13 13.83; N23 7.07 2.11 13.64; N113 7.81 1.58 16.46; N114 6.33 1.58 16.46; H115 5.99 0.64 16.12; H116 6.01 1.71 17.41; H117 8.12 1.71 17.41; H118 8.15 0.64 16.13", "the saddle": "In2 5.37 2.90 14.73; In3 8.73 2.90 14.70; N6 5.32 4.97 14.86; In10 5.33 -2.67 14.57; N14 5.38 -0.61 14.85; In18 3.53 -0.01 13.88; In19 7.12 -0.01 13.68; N22 3.56 2.13 13.82; N23 7.06 2.12 13.62; N113 7.59 1.53 16.46; N114 6.13 1.43 16.32; H115 5.77 0.34 15.76; H116 5.73 1.45 17.25; H117 7.81 1.76 17.43; H118 8.01 0.61 16.24", "the path's end": "In2 5.42 2.94 14.84; In3 8.76 2.91 14.70; N6 5.32 5.04 14.82; In10 5.31 -2.89 14.53; N14 5.31 -0.79 14.75; In18 3.49 0.00 13.85; In19 7.12 0.03 13.79; N22 3.61 2.14 13.86; N23 7.06 2.14 13.64; N113 7.76 1.91 16.57; N114 6.30 1.78 16.47; H115 5.40 -0.42 15.70; H116 5.94 1.90 17.40; H117 8.02 2.44 17.41; H118 8.17 0.98 16.63"}, "run_times": ["relaxations with the learned potential PET-MAD and D3(BJ) (112 atoms): 45 s on 8 vCPUs (AMD EPYC).", "search for the step's paths with the learned potential PET-MAD and D3(BJ) (118 atoms): 2,124 s on 16 vCPUs (AMD EPYC).", "r²SCAN+rVV10 relaxation in our DFT code, with the learned potential PET-MAD choosing the steps, 4 runs (112 to 118 atoms): 50 to 263 s each on 16 vCPUs (AMD EPYC, Intel Xeon).", "r²SCAN+rVV10 single point in our DFT code, with a search for lower electronic states, 7 runs (112 to 118 atoms): 121 to 430 s each on 16 vCPUs (AMD EPYC, Intel Xeon).", "r²SCAN+rVV10 relaxation of a molecule in our DFT code, with the learned potential PET-MAD choosing the steps (6 atoms): 17 s on 8 vCPUs (AMD EPYC).", "r²SCAN+rVV10 single point of a molecule in our DFT code, with a search for lower electronic states (6 atoms): 16 s on 8 vCPUs (AMD EPYC).", "r²SCAN+rVV10 search for saddles and their ends in our DFT code, with the learned potential PET-MAD choosing the steps (118 atoms): 1,795 s on 16 vCPUs (Intel Xeon).", "rev-vdW-DF2 single point of a molecule in our DFT code, with a search for lower electronic states (6 atoms): 9 s on 8 vCPUs (AMD EPYC).", "RPBE single point of a molecule in our DFT code, with a search for lower electronic states (6 atoms): 6 s on 8 vCPUs (AMD EPYC).", "HSE06-D3(BJ) single point of a molecule in our DFT code, with a search for lower electronic states (6 atoms): 14 s on 8 vCPUs (AMD EPYC).", "rev-vdW-DF2 single point in our DFT code, with a search for lower electronic states (112 atoms): 107 s on 16 vCPUs (AMD EPYC).", "RPBE single point in our DFT code, with a search for lower electronic states (112 atoms): 62 s on 16 vCPUs (AMD EPYC).", "HSE06-D3(BJ) single point in our DFT code, with a search for lower electronic states (112 atoms): 29 s on one H200.", "rev-vdW-DF2 single points on 3 structures in our DFT code, with a search for lower electronic states (118 atoms): 651 s on 16 vCPUs (Intel Xeon).", "RPBE single points on 3 structures in our DFT code, with a search for lower electronic states (118 atoms): 490 s on 16 vCPUs (Intel Xeon 6975P-C).", "HSE06-D3(BJ) single points on 3 structures in our DFT code, with a search for lower electronic states (118 atoms): 79 s on one H100.", "r²SCAN+rVV10 force constants by finite differences in our DFT code, 4 runs (112 to 118 atoms): 2,085 to 3,598 s each on 16 vCPUs (Intel Xeon).", "r²SCAN+rVV10 force constants by finite differences in our DFT code (6 atoms): 58 s on 8 vCPUs (AMD EPYC)."]}